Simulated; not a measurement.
{"formula": "NaNO", "space_group": "P2_1/c", "property": "point defect", "of": {"defect": "S on O's site", "site": ["O", "4e", 0.0271, 0.1526, 0.8626]}, "method": {"name": "r²SCAN supercell at one k-point, searched from several starting structures in PBEsol, corrected for its size, and set against HSE06's band edges", "program": "VASP 6.6.1, with our DFT code for the band edges and the permittivity, and pydefect 0.10.1 for the correction"}, "notes": ["An electron that might trap itself beside it wasn't sought. Only the nearest neighbours are listed, so longer bonds may be left out. HSE06 often makes so wide a gap too narrow, by a few tenths of an eV or, in the widest, by over 2 eV, so levels may lie further from one edge or both than is given, and one just inside the true gap may be missed. The edges' error also passes into the formation energies of charged states, and of those with a shallow or localised carrier.", "The remaining notes are on the crystal's structure and ground state.", "The gap in r²SCAN is typically 20 to 30% too narrow, by our tests."], "caution": "Some of these results are doubtful; see the notes after them.", "structure": {"cell": {"a": 5.087, "b": 9.138, "c": 6.034, "beta": 98.73}, "sites": [["Na", "4e", 0.1808, 0.0644, 0.2811], ["Na", "4e", 0.2886, 0.7487, 0.9356], ["N", "4e", 0.2837, 0.1715, 0.8435], ["N", "4e", 0.4043, 0.0716, 0.7528], ["O", "4e", 0.0271, 0.1526, 0.8626], ["O", "4e", 0.2704, 0.5495, 0.1783]], "relaxed_in": "r²SCAN", "starting_structure": "a calculated one from the Open Quantum Materials Database"}, "values": {"host_band_gap_eV": 4.89, "stable_charges": [0], "further_charges_may_be_stable": true, "transition_levels": [], "formation_energy_with_fermi_level_at_valence_band_top_eV": {"0": 6.58}, "formation_energy_with_fermi_level_in_mid_gap_eV": 6.58, "growth_for_these_energies": {"chemical_potentials_from_elements_at_0_K_eV": {"S": -6.12, "O": -1.24}, "in_equilibrium_with": ["the phases into which the crystal would decompose, in its place", "solid Na₂O from the Materials Project", "solid Na₃NO₄ from the Materials Project", "solid Na₆O(SO₄)₂ from the Materials Project"]}}, "ground_state": {"method": "r²SCAN", "program": "our DFT code", "energy_above_hull_meV_per_atom": 72, "magnetic_order": "none"}, "notes_on_the_results": {"notes": ["Charges from +2 to −2 were calculated, in a supercell of 96 atoms whose images lie 11.0 Å apart. There, at one mean-value k-point, away from Γ, VASP relaxed 16 defect structures with PBEsol, and then, with r²SCAN, the best at each charge that the defect held. A relaxation stops, often at its first step in the second functional, once it is predicted to gain under 4 meV more in the first or 8 meV in the second, and that gain is counted. One that runs out of steps may have up to 50 meV left. The size correction (after Kumagai and Oba) uses a static permittivity of 5.4 to 9.2 by axis. Of two sites it is on the one that is lowest at a charge of 0, by 0.02 eV in PBEsol. Its other charges were started only there, and on another site its levels may differ.", "Aligned by the mean electrostatic potential, HSE06's valence-band top lies 0.60 eV below r²SCAN's, and its conduction-band bottom 0.52 eV above r²SCAN's, whose gap is 3.77 eV with the supercell's settings. Unless it is said below, a deep level stays put while those edges move, so its depth changes by that edge's shift.", "At a charge of 0, it has 1 N at 1.71 Å, where O had 1 N at 1.34 Å. At a charge of −1, with one unpaired electron and 55% of the atoms' spin on two N, it has 1 N at 1.74 Å, where O had 1 N at 1.34 Å, and lies 0.3 Å off the site. At a charge of +1 the defect has the localised hole. 60% of its orbital is on one S, with 22% on one O nearby. The S's bond to N, of 1.71 Å, shortens by 0.03 Å. Farther out, two O at 2.73 to 3.29 Å move most, by 0.19 Å.", "By these energies the crystal can't form from N₂ and O₂ at 1000 K and 1 bar (−1.03 eV for N and −1.10 eV for O), so, of the growths that its competing phases allow, the one that needs the least of those gases is taken, whether or not it is the best. These energies put the crystal 68 meV per atom above its competing phases of other formulas, so it is taken as level with them, which narrows the chemical potentials' range or fixes them.", "The following capture's numbers are only for information, and aren't settled, since the energy of one of its two charges isn't. At a charge of +1 the defect can capture an electron from the conduction-band bottom, which frees 3.76 eV. The atoms then move, by 2.8 amu^½ Å in mass-weighted distance, and give 1.15 eV to phonons, so the emission peaks at 2.60 eV. Of that relaxation, 0.48 eV is the correction for the cell's size, mostly for the ions' polarisation beyond it. The motion and its forces are only those within the cell. By the forces that set off that motion, the phonons' mean energy is 57 meV, and so the Huang–Rhys factor is 20. That makes the band 0.60 eV wide at half its height in the cold, and 0.68 eV at 300 K. The two states' parabolas cross 1.5 eV up, which is the classical barrier to capture without light. Any error in HSE06's gap passes into these energies.", "At a charge of −1, but for the move of the conduction-band bottom to HSE06's, electrons are bound hardly more deeply than in the perfect crystal, if at all, and may lie on the host. So that charge isn't counted. A hole traps itself beside it by 1.14 eV, and in the perfect crystal by 1.04 eV, so the defect hardly binds it, and the energy and levels at a charge of +1 aren't counted. Whether a charge more negative than 0 is stable isn't known, since that turns on an energy that this method can't give.", "These numbers aren't settled, and are only for information. With the Fermi level at the valence-band top, the formation energy came out at 5.44 eV at a charge of +1 and 10.89 eV at −1. A localised carrier's energy is from an orbital of the distorted cell without it, and moves with its band edge from r²SCAN to HSE06. Counted from the valence-band top, the runs put the level (+1/0) at 1.14 eV and the level (0/−1) at 4.31 eV.", "No growth is in equilibrium with so unstable a crystal. Its own atoms' chemical potentials are on average 0.07 eV higher than those that are used, and one element's may be many times that, which would shift the formation energies, but not the levels."], "on_the_method": {"known_error": "This sort of defect wasn't checked systematically, but donors' levels deeper than 0.1 eV were 0.4 eV from measured ones on average, and anion vacancies' 0.6 eV; formation energies were 0.5 eV off for Schottky and Frenkel pairs, nearly all in halides, and a like calculation of neutral oxygen vacancies was 0.8 eV off."}}, "run_times": {"this_property": ["Our DFT code, r²SCAN single point (24 atoms, 40 k-points): 12 s on 4 vCPUs (AMD EPYC).", "Our DFT code, HSE06 single point with band energies (24 atoms, 24 k-points, bands at 2 k-points): 62 s on 16 vCPUs (AMD EPYC).", "Our DFT code, r²SCAN single point with band energies (24 atoms, 84 k-points, bands at 4 k-points): 8 s on 16 vCPUs (AMD EPYC).", "Our DFT code, r²SCAN DFPT Γ-point phonons, permittivity and Born charges with their ground state (24 atoms, 40 k-points, further k-points of its own for the field's response): 38 s on 16 vCPUs (AMD EPYC).", "pydefect, finite-size charge corrections, 30 runs: 2 to 5 s each on 4 vCPUs, summing to 89 s.", "Its runs, timed or not, include those on the perfect crystal, and any on an element, but not those behind its hull of competing phases."]}}